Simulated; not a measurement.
{"formula": "V7W2Mo2", "space_group": "C2/m", "property": "Bader charges", "method": {"name": "r²SCAN, with Bader's analysis of the density", "program": "our DFT code", "known_error": "In our tests on over 100 crystals, our DFT code's and VASP's mean charges of an element differed by 0.01 e in the median, and by about 0.3 e at most, in perchlorates, where our DFT code's match a calculation with all the electrons."}, "notes": ["Sites are numbered by element in the order of the structure's list, and are given only where an element's atoms differ by 0.05 e or more.", "A Bader charge is not an oxidation state: in a salt it's usually smaller, and in an alloy it also counts how the atoms share the space.", "Our own script averages the atoms' charges, and gives any maximum of the density on a bond between two like atoms of a non-metal or metalloid to those atoms.", "Electrons between the atoms, as in an electride, count as an atom's unless the density has a maximum there.", "The values leave out spin–orbit coupling.", "The remaining notes are on the crystal's structure and ground state.", "r²SCAN can give a metal moments that are too large, or that the real one lacks, and can choose the wrong order."], "structure": {"cell": {"a": 12.705, "b": 4.282, "c": 6.655, "beta": 120.68}, "sites": [["V", "2a", 0, 0, 0], ["V", "4i", 0.091, 0, 0.4539], ["V", "4i", 0.1806, 0, 0.9139], ["V", "4i", 0.3625, 0, 0.8147], ["W", "4i", 0.4532, 0, 0.2671], ["Mo", "4i", 0.271, 0, 0.3587]], "relaxed_in": "r²SCAN", "starting_structure": "a calculated one from the Alexandria database"}, "values": {"mean_charges_e": {"V": 0.52, "W": -1.09, "Mo": -0.74}, "charges_of_unlike_sites_e": {"V1": 0.47, "V2": 0.58, "V3": 0.5, "V4": 0.52}, "mean_basin_volumes_Å3": {"V": 11.4, "W": 20.0, "Mo": 18.0}}, "ground_state": {"method": "r²SCAN", "program": "our DFT code", "energy_above_hull_meV_per_atom": 6, "magnetic_order": "ferromagnetic"}, "run_times": {"this_property": ["Our DFT code, r²SCAN single point with Bader charges (11 atoms, 640 k-points, spin-polarised): 2.1 min on 16 vCPUs (AMD EPYC)."]}}